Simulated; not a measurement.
{"formula": "Ni2GeSi", "space_group": "Pmc2_1", "property": "surface energy and work function", "of": {"face": "(0 1 0)", "terminations": ["Si, with Ni at 0.61 Å beneath it as cut", "Ge, with Ni at 0.59 Å beneath it as cut"]}, "method": {"name": "r²SCAN on a slab", "program": "dft", "known_error": "In our r²SCAN tests, work functions were 0.2 eV too low on average and up to 0.7 (37 faces of 16 crystals), and five elements' mean surface energies within 21% of measurement; compounds' are untested."}, "notes": ["The slab has no spin, so any moment that Ni would take up at the face is left out.", "The surface stress is rough: in our test on one face of a metal, it went from 0.8 to 1.9 N/m with the mesh and the thickness.", "The slab's two sides differ, so its energy and stress are their means, and any pair of numbers is in the order of the terminations.", "The slab is bare and stoichiometric. A learned potential (PET-OMat) chose its cut and starting positions, from which r²SCAN relaxed it, with its middle held. A reconstruction may have been missed, and no other thickness was tried."], "values": {"mean_surface_energy_J_per_m2": 1.62, "work_function_eV": [4.53, 4.57], "mean_tensile_surface_stress_averaged_over_directions_N_per_m": 0.8, "outer_atoms_move_out_from_slab_middle_A": [{"Si": {"least": -0.42, "greatest": -0.12}}, {"Ge": {"least": -0.03, "greatest": 0.07}}]}, "structure": {"cell": {"a": 3.388, "b": 5.701, "c": 5.218}, "sites": [["Ni", "2a", 0, 0.057, 0], ["Ni", "2b", 0.5, 0.4369, 0.0117], ["Ge", "2a", 0, 0.3334, 0.3251], ["Si", "2b", 0.5, 0.1645, 0.6952]], "relaxed_in": "r²SCAN", "starting_structure": "a calculated one from the Open Quantum Materials Database", "slab": {"atoms": 48, "thickness_A": 17.1, "surface_cell": {"a": 5.22, "b": 6.78, "gamma": 90.0}}}, "ground_state": {"method": "r²SCAN", "program": "dft", "energy_above_hull_meV_per_atom": 47, "magnetic_order": "none"}, "notes_on_the_results": {"notes": ["Relaxing forms new Si–Si bonds of 2.44 Å, and doubles the face's cell.", "The cut breaks 11.3 Ge–Si (2.74 Å), 11.3 Ni–Ge (2.32 to 2.41 Å), 11.3 Ni–Ni (2.75 Å) and 11.3 Ni–Si (2.27 to 2.47 Å) bonds per nm², for the two new faces together.", "The remaining notes are on the crystal's structure and ground state.", "Another structure of this formula, one from OQMD in space group Pmn2_1, lies 11 meV per atom below the crystal."]}, "run_times": {"this_property": ["The learned potential PET-OMat, first guess at the structure, which DFT may not use (8 atoms): 10 s on 4 vCPUs (AMD EPYC).", "The learned potential PET-OMat, screening and relaxations of candidate slabs, 3 runs (at most 112 atoms): from 59 s (1 face) to 5.3 min (14 faces) on 16 vCPUs (AMD EPYC), summing to 7.3 min.", "r²SCAN relaxation in a fixed cell, 4 runs (cell with vacuum): from 34 s (24 atoms, 55 k-points, 5 steps) to 2.8 min (48 atoms, 30 k-points, 12 steps) on 16 vCPUs (AMD EPYC), summing to 6.1 min.", "r²SCAN single point, 8 runs: from 19 s (8 atoms, 1,904 k-points) to 2.3 min (48 atoms, 88 k-points, cell with vacuum) on 16 vCPUs (AMD EPYC), summing to 7.4 min.", "Together these used 5.6 vCPU-hours.", "These runs were for 4 cuts of its faces together."]}}